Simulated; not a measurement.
{"formula": "Mg2Ni2AgZn5", "space_group": "P4/mbm", "property": "optical response and colour of a metal", "method": {"name": "r²SCAN", "program": "dft", "known_error": "In our tests on 21 metals, its reflectance near 633 nm missed the measured one by 4 percentage points in the median, but by 19 to 28 in copper, TiN and AuAl₂, and in an earlier test by 38 in VN."}, "notes": ["The spectrum is that of independent particles, without local fields or spin–orbit coupling. The free electrons' damping isn't calculated, but taken as 0.1 eV. The transitions between bands are smeared by 0.1 eV, and their lifetimes, which would smooth peaks and dips, are left out.", "A reflectance is a flat surface's at normal incidence, and the colour is that of its mirror reflection in daylight. They and ε are means over polarisations. The film is free-standing and has that mean ε, and the sunlight is AM1.5G. The sphere is far smaller than the wavelength, and a value for a range is a mean over photon energy. The dip is the lowest clear local minimum from 390 to 750 nm, and its place is only rough.", "The lowest plasmon is taken as the first energy at which ε₁ rises through zero with an ε₂ under 2, or under 5 if that zero is sharp. The strongest peak of energy loss can lie far higher. Over 8 eV ε₁ often grazes zero, so the plasmon can be many eV wide, and another zero could have counted. Its energy hasn't been tested against measurement."], "values": {"unscreened_plasma_energy_of_free_electrons_eV": 5.39, "least_unscreened_plasma_energy_over_polarisations_eV": 5.06, "polarisation_of_plasmon_and_onset": "along c", "lowest_plasmon_eV": 12.55, "interband_onset_eV": null, "reflectance_percent": {"450 nm": 63, "550 nm": 58, "633 nm": 66, "650 nm": 68}, "permittivity_at_633_nm": {"ε1": -10, "ε2": 15}, "dip_in_reflectance": {"wavelength_nm": 520, "reflectance_percent": 58}, "interband_ε2": {"0.5 eV": 133, "0.75 eV": 71, "1 eV": 42, "1.25 eV": 27, "1.5 eV": 22, "2 eV": 15, "3 eV": 14, "5 eV": 3.9}, "plasmonic_quality_−ε1/ε2_at_633_nm": 0.68, "colour_CIELAB": {"L*": 82, "a*": 5, "b*": -2, "C*": 6}, "sunlight_absorbed_by_an_opaque_piece_percent": 28, "daylight_through_a_10_nm_film_percent": 26, "width_of_hyperbolic_range_eV": 0.0, "absorption_of_a_small_sphere_in_water_um2_per_um3": {"400 to 700 nm": 15, "700 to 1350 nm": 3.4}, "mean_interband_ε2_from_800_to_2500_nm": 52}, "structure": {"cell": {"a": 8.725, "c": 3.876}, "sites": [["Mg", "4g", 0.1747, 0.6747, 0], ["Ni", "4g", 0.3823, 0.8823, 0], ["Ag", "2a", 0, 0, 0], ["Zn", "2c", 0, 0.5, 0.5], ["Zn", "8j", 0.0735, 0.2084, 0.5]], "relaxed_in": "r²SCAN", "starting_structure": "a calculated one from the Alexandria database"}, "ground_state": {"method": "r²SCAN", "program": "dft", "energy_above_hull_meV_per_atom": 72, "magnetic_order": "none"}, "notes_on_the_results": {"notes": ["The free electrons' plasma energy is 5.39 eV (5.1 across c and 6.0 along c). The plasmon is given for light polarised along c, where the crystal conducts best. With the transitions between bands, the lowest plasmon lies at 12.55 eV, where that polarisation's ε₁ rises through zero and ε₂, with the free electrons' part, is 1.0.", "For light polarised along c, the ε₂ of the transitions between bands is already over 1 at 0.3 eV, the lowest energy that is looked at, so no onset is given. A clear window, in which it stays under 1 just above the plasmon, is looked for only where the plasmon lies under 5 eV.", "At 633 nm, depending on the polarisation, it reflects 65% across c and 69% along c, a contrast of 4 points.", "The absorption of a small sphere of it in water has no strong, clear peak between 0.5 and 5 eV, but rises to 134 μm² per μm³ by 5 eV. The sphere's plasmon needs ε₁ near −3.5 and a small ε₂."]}, "run_times": {"this_property": ["r²SCAN single point with independent-particle optics (20 atoms, 275 k-points, 248 bands, k·p interpolation between the k-points): 5.2 min on 4 vCPUs (Intel Xeon)."]}}